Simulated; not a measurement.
{"formula": "ZnAl10O16", "space_group": "R3m", "property": "point defect", "of": {"defect": "In on Zn's site"}, "method": {"name": "r²SCAN supercell at one k-point, searched from several starting structures in PBEsol, corrected for its size, and set against HSE06's band edges", "program": "VASP 6.6.1, with our DFT code for the band edges and the permittivity, and pydefect 0.10.1 for the correction"}, "notes": ["Charges from +1 to −1 were calculated, in a supercell of 81 atoms whose images lie 9.6 Å apart. There, at one mean-value k-point, away from Γ, VASP relaxed eleven defect structures with PBEsol, and then, with r²SCAN, the best at each charge that the defect held. A relaxation stops, often at its first step in the second functional, once it is predicted to gain under 4 meV more in the first or 8 meV in the second, and that gain is counted. One that runs out of steps may have up to 50 meV left. The size correction (after Kumagai and Oba) uses a static permittivity of 8.4 to 8.6 by axis.", "But for a few atoms, the crystal's cell is nearly 2 copies of a smaller one. The smaller cell's bands and phonon branches are folded into this one's zone, so a gap may be direct, or a state or mode lie at Γ, only by that folding.", "The remaining notes are on the crystal's structure and ground state.", "The gap in r²SCAN is typically 20 to 30% too narrow, by our tests."], "caution": "Some of these results are doubtful; see the notes after them.", "structure": {"cell": {"a": 5.656, "c": 27.116}, "sites": [["Zn", "3a", 0, 0, 0.0002], ["Al", "3a", 0, 0, 0.1185], ["Al", "3a", 0, 0, 0.3118], ["Al", "3a", 0, 0, 0.5001], ["Al", "3a", 0, 0, 0.6213], ["Al", "9b", 0.1615, 0.8385, 0.8895], ["Al", "9b", 0.1686, 0.8314, 0.3968], ["O", "3a", 0, 0, 0.1874], ["O", "3a", 0, 0, 0.4344], ["O", "3a", 0, 0, 0.6878], ["O", "3a", 0, 0, 0.9273], ["O", "9b", 0.1542, 0.8458, 0.2676], ["O", "9b", 0.165, 0.835, 0.7629], ["O", "9b", 0.166, 0.834, 0.5237], ["O", "9b", 0.1875, 0.8125, 0.0217]], "relaxed_in": "r²SCAN", "starting_structure": "a calculated one from the Materials Project"}, "values": {"host_band_gap_eV": 6.41, "stable_charges": [1, 0, -1], "transition_levels": [{"charges": "+1/0", "above_valence_band_eV": 5.58, "below_conduction_band_eV": 0.82}, {"charges": "0/-1", "above_valence_band_eV": 6.1, "below_conduction_band_eV": 0.3}], "formation_energy_with_fermi_level_at_valence_band_top_eV": {"+1": -2.75, "0": 2.84, "-1": 8.94}, "formation_energy_with_fermi_level_in_mid_gap_eV": 0.46, "growth_for_these_energies": {"favours_the_defect": "most", "chemical_potentials_from_elements_at_0_K_eV": {"In": 0.0, "Zn": -0.64}, "in_equilibrium_with": ["the phases into which the crystal would decompose, in its place", "solid Al₂O₃ from the Materials Project", "solid ZnAl₂O₄ from the Materials Project", "solid InO from Alexandria"]}, "unpaired_electrons": {"+1": 0, "0": 1, "-1": 0}, "capture_of_a_carrier": {"charge_before": 0, "captures": "hole", "zero_phonon_line_eV": 5.58, "relaxation_energy_eV": 1.12, "mean_phonon_energy_meV": 88, "huang_rhys_factor": 12.8, "classical_barrier_to_nonradiative_capture_eV": 4.44, "emission_peak_if_radiative_eV": 4.46, "emission_width_at_300_K_eV": 0.76}}, "ground_state": {"method": "r²SCAN", "program": "our DFT code", "energy_above_hull_meV_per_atom": 29, "magnetic_order": "none"}, "notes_on_the_results": {"notes": ["Aligned by the mean electrostatic potential, HSE06's valence-band top lies 0.93 eV below r²SCAN's, and its conduction-band bottom 0.15 eV above r²SCAN's, whose gap is 5.33 eV with the supercell's settings. Unless it is said below, a deep level stays put while those edges move, so its depth changes by that edge's shift.", "At a charge of +1, it has 4 O at 1.99 to 2.05 Å, where Zn had 4 O at 1.93 to 1.98 Å. At a charge of 0, with one unpaired electron and 39% of the atoms' spin on one In, it has 4 O at 2.07 to 2.13 Å, where Zn had 4 O at 1.93 to 1.98 Å. At a charge of −1, it has 4 O at 2.15 to 2.20 Å, where Zn had 4 O at 1.93 to 1.98 Å.", "These energies put the crystal 29 meV per atom above its competing phases of other formulas, which is within the functional's error, so it is taken as level with them, which narrows the chemical potentials' range or fixes them.", "At a charge of 0 the defect can capture a hole from the valence-band top, which frees 5.58 eV. The atoms then move, by 1.5 amu^½ Å in mass-weighted distance, and give 1.12 eV to phonons, so the emission peaks at 4.46 eV. Of that relaxation, 0.46 eV is the correction for the cell's size, mostly for the ions' polarisation beyond it. The motion and its forces are only those within the cell. By the forces that set off that motion, the phonons' mean energy is 88 meV, and so the Huang–Rhys factor is 13. That makes the band 0.74 eV wide at half its height in the cold, and 0.76 eV at 300 K. The two states' parabolas cross 4.4 eV up, which is the classical barrier to capture without light. Any error in HSE06's gap passes into these energies. Stiff modes rule the phonons' mean energy, so the Huang–Rhys factor is a lower bound. The hole is taken from its band's edge, though by this method it first traps itself in this crystal, by 0.95 eV, which would lower the zero-phonon line by as much. In our tests in GaN, this method's emission peaks were 0.15 to 0.9 eV too low.", "O₂ is taken as no richer than at 1000 K and 1 bar, and all else is at 0 K. With the Fermi level less than 2.75 eV above the valence-band top its energy is below zero, so it would form until it had pushed the Fermi level back.", "Only the nearest neighbours are listed, so longer bonds may be left out. HSE06 often makes so wide a gap too narrow, by a few tenths of an eV or, in the widest, by over 2 eV, so levels may lie further from one edge or both than is given, and one just inside the true gap may be missed. The edges' error also passes into the formation energies of charged states, and of those with a shallow or localised carrier."], "on_the_method": {"known_error": "Twenty donors' levels were 0.15 eV from measured ones on average, but the seven deeper than 0.1 eV were 0.4 off and the worst 1.4; formation energies were 0.5 eV off for Schottky and Frenkel pairs, nearly all in halides, and a like calculation of neutral oxygen vacancies was 0.8 eV off."}}, "run_times": {"this_property": ["Our DFT code, r²SCAN single point (27 atoms, 32 k-points): 10 s on 4 vCPUs (Intel Xeon Platinum 8488C).", "Our DFT code, HSE06 single point with band energies (27 atoms, 25 k-points, bands at 1 k-point): 41 s on 16 vCPUs (AMD EPYC).", "Our DFT code, r²SCAN single point with band energies (27 atoms, 108 k-points, bands at 4 k-points): 18 s on 4 vCPUs (AMD EPYC).", "Our DFT code, r²SCAN DFPT Γ-point phonons, permittivity and Born charges with their ground state (27 atoms, 32 k-points, further k-points of its own for the field's response): 43 s on 16 vCPUs (AMD EPYC).", "pydefect, finite-size charge corrections, 12 runs: 2 to 3 s each on 4 vCPUs (AMD EPYC), summing to 25 s.", "Its runs, timed or not, include those on the perfect crystal, and any on an element, but not those behind its hull of competing phases."]}}